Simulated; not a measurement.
{"property": "how strain changes a point defect's energies", "host": "θ-phase CuAl2", "formula": "CuAl2", "defect": "Re on a site of Cu", "symbol": "Re_Cu", "method": "Plane-wave PAW DFT, in a supercell of 96 sites with 6×6×6 k-points, Methfessel–Paxton smearing of 0.2 eV and the defect's own symmetry, at 0 K and without vibrations, dispersion or spin–orbit coupling. It started on that site and was rattled and relaxed, and no other site was searched. PBEsol relaxed the atoms to 0.005 eV/Å without strain, and to 0.01 at each strain of the series. r²SCAN and RPBE each moved the atoms again, without strain. Each method has its own lattice and elastic constants, and its cutoff's middle is 390 eV in PBEsol, 450 eV in r²SCAN and 390 eV in RPBE. Each relaxed cell was searched for lower electronic states of that symmetry. A strained one starts from the unstrained structure and magnetic order, so another form may come lower under strain. Dipoles come from the stress less the perfect supercell's, averaged over the defect's own symmetry.", "known_error": "On about 4×4×4 k-points the main method (PBEsol, or RPBE in Fe, Co and Ni) missed 63 measured volumes of solutes and vacancies in elemental metals by just over 25% of their mean size on average, with every clear sign right, which narrowly fails a mark that was set beforehand. It was worst in iron and for both vacancies that were checked, whose contractions came out about twice the measured ones. No compound was checked. The series' departures from straight lines depend on the k-mesh, and are unsure.", "definitions": "Strain and stress are positive in tension. The conventional cell's a lies along x and its b in the plane of x and y, and tensors are listed as xx, yy, zz, yz, xz and xy. The elastic dipole is minus the formation energy's slope in the strain, with the atoms' chemical potentials fixed. The relaxation volume is that energy's slope in the pressure, where 1 Å³ is 6.24 meV/GPa. It's the crystal's change of volume at a fixed number of sites. An atom's listed neighbours are only its nearest, and may leave out bonds that are over about a tenth longer. Under biaxial strain the crystal is a film on the named plane with a free face, and under uniaxial stress a bar along the named direction with free sides, both by linear elasticity.", "notes": ["In this host the slopes under biaxial strain or uniaxial stress may depend on the k-mesh. In three of eight repeats on a finer k-mesh in non-cubic metals, a single defect's slope under biaxial strain or uniaxial stress moved by 12 to 17%, while its volume held."], "host_crystal": {"space_group": "I4/mcm", "a_b_c_Å": {"PBEsol": [5.999, 5.999, 4.818], "r²SCAN": [6.001, 6.001, 4.8], "RPBE": [6.107, 6.107, 4.913]}, "volume_per_atom_Å3": {"PBEsol": 14.45, "r²SCAN": 14.4, "RPBE": 15.27}, "bulk_modulus_GPa": {"PBEsol": 109, "r²SCAN": 114, "RPBE": 94}, "elastic_constants_in_PBEsol_GPa": {"C11": 186, "C12": 78, "C13": 65, "C33": 194, "C44": 33, "C66": 54}}, "structure_in_PBEsol": {"point_group_within_0.04_Å": "422", "in_words": "One Re has 2 Cu at 2.50 Å and 8 Al at 2.57 Å, and lies on a site of Cu, which in the perfect crystal has 10 neighbours at a mean 2.53 Å.", "nearest_atoms_Å": ["Re 0.00 0.00 0.00", "Cu 0.00 0.00 2.50", "Cu 0.00 0.00 -2.50", "Al 2.06 -0.95 1.19", "Al 2.06 0.95 -1.19", "Al 0.95 2.06 1.19", "Al -2.06 0.95 1.19", "Al -0.95 -2.06 1.19", "Al 0.95 -2.06 -1.19", "Al -0.95 2.06 -1.19", "Al -2.06 -0.95 -1.19"]}, "Bader_charges_and_volumes_in_PBEsol": "Re -3.89 e and 31.9 Å³; the perfect host's Al +0.90 e and 11.9 Å³; the perfect host's Cu -1.81 e and 19.5 Å³", "elastic_dipole_eV": {"PBEsol": [4.9, 4.9, 3.4, 0.0, 0.0, 0.0], "r²SCAN": [5.5, 5.5, 4.1, 0.0, 0.0, 0.0], "RPBE": [4.1, 4.1, 2.5, 0.0, 0.0, 0.0]}, "relaxation_volume_Å3": {"PBEsol": 6.5, "r²SCAN": 7.1, "RPBE": 6.1}, "slopes_of_the_formation_energy": {"meV_per_%_of_biaxial_strain": {"(0 0 1)": {"PBEsol": -75, "r²SCAN": -83, "RPBE": -67}}, "meV_per_%_of_strain_under_uniaxial_stress": {"[1 0 0]": {"PBEsol": -25, "r²SCAN": -26, "RPBE": -21}}}, "agreement_of_the_methods": "Each of the defect's volumes and slopes has 3 methods. Of the 3 that aren't close to zero, they agree on every sign, and their range is a median 18% of the largest size.", "series_in_PBEsol": {"hydrostatic_pressure": {"volume_change_%": [-1.5, 0.0, 1.5], "pressure_GPa": [1.69, 0.0, -1.58], "defect": {"change_in_formation_energy_meV": [69, 0, -63], "mean_distance_from_Re_to_its_2_nearest_Cu_Å": [2.483, 2.496, 2.509]}}, "biaxial_strain_on_(0 0 1)": {"strain_%": [-2.0, -1.0, 0.0, 1.0, 2.0], "stress_GPa": [-4.53, -2.26, 0.0, 2.13, 4.16], "volume_change_per_unit_strain": 1.33, "defect": {"change_in_formation_energy_meV": [167, 79, 0, -75, -150], "mean_distance_from_Re_to_its_2_nearest_Cu_Å": [2.529, 2.513, 2.496, 2.479, 2.461]}}, "uniaxial_stress_along_[1 0 0]": {"strain_%": [-1.0, 0.0, 1.0], "stress_GPa": [-1.43, 0.0, 1.45], "volume_change_per_unit_strain": 0.44, "defect": {"change_in_formation_energy_meV": [25, 0, -25], "mean_distance_from_Re_to_its_2_nearest_Cu_Å": [2.502, 2.496, 2.49]}}}, "run_times": ["PBEsol relaxation, in the DFT code (96 atoms): 32 s on 32 vCPUs (Intel Xeon).", "PBEsol relaxation and search for lower states of the perfect supercell, in the DFT code (96 atoms): 37 s on 32 vCPUs (AMD EPYC).", "PBEsol relaxation and search for lower states, in the DFT code (96 atoms): 186 s on 32 vCPUs (Intel Xeon).", "PBEsol relaxations and searches for lower states under strain of the perfect supercell, in the DFT code, 3 runs (96 atoms): 70 to 139 s each on 32 vCPUs (AMD EPYC).", "PBEsol relaxations and searches for lower states under strain, in the DFT code, 3 runs (96 atoms): 516 to 760 s each on 32 vCPUs (AMD EPYC 9755, Intel Xeon).", "r²SCAN relaxation and search for lower states of the perfect supercell, in the DFT code (96 atoms): 51 s on 32 vCPUs (AMD EPYC).", "r²SCAN relaxation and search for lower states, in the DFT code (96 atoms): 498 s on 32 vCPUs (AMD EPYC 9755).", "RPBE relaxation and search for lower states of the perfect supercell, in the DFT code (96 atoms): 33 s on 32 vCPUs (AMD EPYC).", "RPBE relaxation and search for lower states, in the DFT code (96 atoms): 297 s on 32 vCPUs (Intel Xeon)."]}